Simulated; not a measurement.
{"formula": "ZrCuZn", "space_group": "P6_3/mmc", "property": "electric field gradients and quadrupole couplings", "method": {"name": "r²SCAN", "program": "dft", "known_error": "In our tests on 74 crystals, 83 quadrupole couplings of various elements lay typically 10% from the measured ones, and within 25% four times in five, though small ones can be far off."}, "notes": ["The gradients are for atoms at rest. Vzz is the tensor's principal value of largest size. A coupling is the size of eQVzz/h, for the isotope's tabulated quadrupole moment Q (Stone, IAEA, INDC(NDS)-0833, 2021)."], "caution": "Some of these results are doubtful; see the notes after them.", "structure": {"cell": {"a": 4.382, "c": 5.704}, "sites": [["Zr", "2a", 0, 0, 0], ["Cu", "2c", "1/3", "2/3", 0.25], ["Zn", "2d", "1/3", "2/3", 0.75]], "relaxed_in": "r²SCAN", "starting_structure": "a calculated one from the Alexandria database"}, "values": {"sites": {"Zr": {"Vzz_1e21_V_per_m2": 4.02, "asymmetry": 0.0, "isotope": "91Zr", "quadrupole_coupling_size_MHz": 17.1, "highest_NQR_line_MHz": 5.13}, "Cu": {"Vzz_1e21_V_per_m2": 4.5, "asymmetry": 0.0, "Vzz_axis": "along c", "isotope": "63Cu", "quadrupole_coupling_size_MHz": 23.9, "highest_NQR_line_MHz": 12.0}, "Zn": {"Vzz_1e21_V_per_m2": 6.34, "asymmetry": 0.0, "isotope": "67Zn", "quadrupole_coupling_size_MHz": 18.7, "highest_NQR_line_MHz": 5.61}}}, "ground_state": {"method": "r²SCAN", "program": "dft", "energy_above_hull_meV_per_atom": 41, "magnetic_order": "none"}, "notes_on_the_results": {"notes": ["By Löwdin's projections, Cu's d orbitals hold 9.71 electrons, and dxy + dx²−y² − (dxz + dyz)/2 − dz² is −0.03, with z along the axis of Vzz. These counts move charge from anions to cations, so they compare only between sites with like neighbours, and to about 0.03 electron. A positive imbalance makes Vzz more positive, but uneven p orbitals, which aren't counted, often outweigh it.", "At Zr and Zn, a coarser mesh of k-points may change the gradient by up to a quarter, or by 0.04 × 10²¹ V/m² where it is small.", "The remaining notes are on the crystal's structure and ground state.", "Another structure of this formula, one from Alexandria in space group P-62m, lies 37 meV per atom below the crystal."]}, "run_times": {"this_property": ["r²SCAN single point with electric field gradients (6 atoms, 5,415 k-points): 16 s on 16 vCPUs (AMD EPYC).", "r²SCAN single point with electric field gradients (6 atoms, 2,475 k-points): 22 s on 4 vCPUs (Intel Xeon).", "r²SCAN single point (6 atoms, 1,089 k-points): 22 s on 4 vCPUs (Intel Xeon).", "Together these used 7.2 vCPU-minutes."]}}